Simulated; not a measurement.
{"formula": "Sm2CoScO6", "space_group": "P2_1/c", "property": "point defect", "of": {"defect": "O vacancy", "site": ["O", "4e", 0.3322, 0.0264, 0.2398]}, "method": {"name": "r²SCAN supercell at one k-point, searched from several starting structures in PBEsol, corrected for its size, and set against HSE06's band edges", "program": "VASP 6.6.1, with our DFT code for the band edges and the permittivity, our DFT code for the search for higher spins, and pydefect 0.10.1 for the correction", "known_error": "Seven anion vacancies' levels were 0.6 eV from measured ones on average; formation energies were 0.5 eV off for Schottky and Frenkel pairs, nearly all in halides, and a like calculation of neutral oxygen vacancies was 0.8 eV off."}, "notes": ["Aligned by the mean electrostatic potential, HSE06's valence-band top lies 1.56 eV below r²SCAN's, and its conduction-band bottom 0.74 eV above r²SCAN's, whose gap is 2.01 eV with the supercell's settings. The 4f electrons of Sm are held in the core, so any band edge, level or trapping that they would bring is left out. Unless it is said below, a deep level stays put while those edges move, so its depth changes by that edge's shift.", "The remaining notes are on the crystal's structure and ground state.", "Sm is calculated as trivalent, with its 4f electrons held in the core, so their moment and levels are left out. Its PAW file is pslibrary's, regenerated with an added f projector that was set by agreement with VASP.", "Sm's empty 4f level may really lie below the conduction band, and narrow the gap.", "The gap in r²SCAN is usually too narrow, unless a real 4f level lies inside it."], "caution": "Some of these results are doubtful; see the notes after them.", "values": {"host_band_gap_eV": 4.3, "stable_charges": [2, 1, 0], "further_charges_may_be_stable": true, "transition_levels": [{"charges": "+2/+1", "above_valence_band_eV": 1.99, "below_conduction_band_eV": 2.31}, {"charges": "+1/0", "above_valence_band_eV": 2.82, "below_conduction_band_eV": 1.48}], "formation_energy_with_fermi_level_at_valence_band_top_eV": {"+2": -1.65, "+1": 0.34, "0": 3.16}, "formation_energy_with_fermi_level_in_mid_gap_eV": 2.49, "growth_for_these_energies": {"favours_the_defect": "most", "chemical_potentials_from_elements_at_0_K_eV": {"O": -2.11}, "in_equilibrium_with": ["the phases into which the crystal would decompose, in its place", "solid SmCoO₃ from the Materials Project", "solid Co₃O₄ from the Materials Project", "solid Sm₂O₃ from the Materials Project"]}, "opposite_growth": {"chemical_potentials_from_elements_at_0_K_eV": {"O": -1.1}, "in_equilibrium_with": ["the phases into which the crystal would decompose, in its place", "O₂ gas at 1000 K and 1 bar"], "adds_to_formation_energy_eV": 1.01}, "unpaired_electrons": {"+2": 2, "+1": 1, "0": 0}, "capture_of_a_carrier": {"charge_before": 2, "captures": "electron", "zero_phonon_line_eV": 2.31, "relaxation_energy_eV": 0.6, "mean_phonon_energy_meV": 63, "huang_rhys_factor": null, "classical_barrier_to_nonradiative_capture_eV": null, "emission_peak_if_radiative_eV": 1.71, "emission_width_at_300_K_eV": 0.5}}, "structure": {"cell": {"a": 5.378, "b": 5.567, "c": 9.348, "beta": 124.58}, "sites": [["Sm", "4e", 0.2346, 0.0569, 0.7495], ["Co", "2a", 0, 0, 0], ["Sc", "2d", 0.5, 0, 0.5], ["O", "4e", 0.143, 0.2135, 0.4504], ["O", "4e", 0.2396, 0.6965, 0.4523], ["O", "4e", 0.3322, 0.0264, 0.2398]], "relaxed_in": "r²SCAN", "starting_structure": "a calculated one from the Alexandria database"}, "ground_state": {"method": "r²SCAN", "program": "our DFT code", "energy_above_hull_meV_per_atom": 9, "magnetic_order_without_4f_moments": "none"}, "notes_on_the_results": {"notes": ["Charges from +2 to 0 were calculated, in a supercell of 80 atoms whose images lie 10.8 Å apart. There, at one mean-value k-point, away from Γ, VASP relaxed eight defect structures with PBEsol, and then, with r²SCAN, the best at each charge that the defect held. A relaxation stops, often at its first step in the second functional, once it is predicted to gain under 4 meV more in the first or 8 meV in the second, and that gain is counted. One that runs out of steps may have up to 50 meV left. The size correction (after Kumagai and Oba) uses a static permittivity of 17.7 to 19.8 by axis. Of three sites it is on the one that is lowest at a charge of +2, by 0.01 and 0.02 eV in PBEsol. Its other charges were started only there, and on another site its levels may differ.", "At a charge of +2, with two unpaired electrons and 86% of the atoms' spin on one Co, its nearest Co (at first 1.92 Å away) moves about 0.05 Å outwards, its nearest Sc (at first 2.06 Å away) moves about 0.15 Å outwards, and its nearest Sm (at first 2.32 Å away) moves about 0.2 Å outwards. At a charge of +1, with one unpaired electron and 80% of the atoms' spin on one Co, its nearest Co (at first 1.92 Å away) moves about 0.05 Å inwards, its nearest Sc (at first 2.06 Å away) moves about 0.15 Å outwards, and its nearest Sm (at first 2.32 Å away) moves about 0.15 Å outwards. At a charge of 0, its nearest Co (at first 1.92 Å away) moves about 0.2 Å inwards, its nearest Sc (at first 2.06 Å away) moves about 0.05 Å outwards, and its nearest Sm (at first 2.32 Å away) moves by under 0.05 Å on average.", "These energies put the crystal 9 meV per atom above its competing phases of other formulas, which is within the functional's error, so it is taken as level with them, which narrows the chemical potentials' range or fixes them.", "Where a closed shell's last filled and first empty orbitals lay close in energy and were at least partly localised, our DFT code relaxed it in r²SCAN both without spin and as a triplet. For the charge of +2, where they lay 0.94 eV apart, the triplet was then relaxed in VASP too, and there it lies 0.24 eV lower than the closed shell, and so takes its place. No state with opposed spins and no net moment was sought.", "At a charge of +2 the defect can capture an electron from the conduction-band bottom, which frees 2.31 eV. The atoms then move, and give 0.60 eV to phonons, so the emission peaks at 1.71 eV. Of that relaxation, 0.25 eV is the correction for the cell's size, mostly for the ions' polarisation beyond it. The motion and its forces are only those within the cell. By the forces that set off that motion, the phonons' mean energy is 63 meV. That makes the band 0.46 eV wide at half its height in the cold, and 0.50 eV at 300 K. The classical barrier to capture and the Huang–Rhys factor are too sensitive to the small forces that were left on the initial structure to be given. Any error in HSE06's gap passes into these energies. Stiff modes rule the phonons' mean energy, so a Huang–Rhys factor made from it would be a lower bound. In our tests in GaN, this method's emission peaks were 0.15 to 0.9 eV too low.", "No run was made at a negative charge, since the search stops where PBEsol shows no level of the defect's own for more electrons, so such a state isn't ruled out.", "O₂ is taken as no richer than at 1000 K and 1 bar, and all else is at 0 K. With the Fermi level less than 0.83 eV above the valence-band top its energy is below zero, so it would form until it had pushed the Fermi level back.", "Each charge's spin was chosen at a k-point that splits degenerate levels, and in PBEsol unless another came close there or a triplet was run as above, so a higher one may be the true one. The host's Co may turn high-spin beside a defect, which wasn't sought, so lower states may have been missed. HSE06 may make the gap of a non-magnetic compound of Co far too wide, as it does pyrite's by over 1 eV, so levels may lie nearer one edge or both than is given. The edges' error also passes into the formation energies of charged states, and of those with a shallow or localised carrier."]}, "run_times": {"this_property": ["Our DFT code, r²SCAN single point (20 atoms, 36 k-points): 12 s on 4 vCPUs (Intel Xeon).", "Our DFT code, HSE06 single point with band energies (20 atoms, 54 k-points, bands at 3 k-points): 1.9 min on 16 vCPUs (AMD EPYC).", "Our DFT code, r²SCAN single point with band energies (20 atoms, 90 k-points, bands at 4 k-points): 24 s on 4 vCPUs (Intel Xeon).", "Our DFT code, r²SCAN DFPT Γ-point phonons, permittivity and Born charges with their ground state (20 atoms, 72 k-points, 288-point k-mesh for the field's response in a reduced basis): 17 min on 16 vCPUs (Intel Xeon).", "pydefect, finite-size charge corrections, 12 runs: 2 to 4 s each on 4 vCPUs, summing to 29 s.", "Our DFT code, r²SCAN relaxation of a supercell's atoms, to compare its spins, 2 runs (79 atoms, 1 k-point): 50 s (2 steps) and 35 min (spin-polarised, 4 steps) on 4 vCPUs (Intel Xeon).", "Its runs, timed or not, include those on the perfect crystal, and any on an element, but not those behind its hull of competing phases."]}}